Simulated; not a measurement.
{"formula": "Fe3Al2Si3O12", "space_group": "Ia-3d", "property": "the elastic constants, and the bulk, shear and Young's moduli", "method": {"name": "small strains, starting from the crystal as relaxed in PBE+D3", "program": "our DFT code", "run_in": "PBE+D3", "as_run": ["Our DFT code strained the relaxed crystal, in PBE+D3."], "in_general": "The cell is strained slightly along each independent direction, its atoms are relaxed, and the elastic constants are read from the stresses, in the ground state's own method and magnetic order. The moduli are Hill's means for a dense polycrystal at 0 K. They say how a perfect crystal gives at first, and nothing of when it yields or breaks. Our DFT code, VASP or ABINIT gives the forces and stresses, and our own scripts fit the constants to them. Outside our DFT code they also relax the atoms, and they correct VASP's stress for its cutoff."}, "notes": ["Our DFT code strained the relaxed crystal, in PBE+D3."], "caution": "Some of these results are doubtful; see the notes after them.", "structure": {"cell": {"a": 11.542}, "sites": [["Fe", "24c", 0.125, 0, 0.25], ["Al", "16a", 0, 0, 0], ["Si", "24d", 0.375, 0, 0.25], ["O", "96h", 0.0338, 0.05, 0.6526]], "relaxed_in": "PBE+D3", "starting_structure": "a measured one from the Crystallography Open Database"}, "values": {"bulk_modulus_in_GPa": null, "shear_modulus_in_GPa": null, "Young's_modulus_in_GPa": null}, "notes_on_the_results": {"notes": ["Stiffness: no reliable result. A strained cell lies 0.2 meV per atom lower than it would if its stress were linear in the strain, so the stresses give no reliable elastic constants. That can happen where a strain lets an open shell's orbitals or spins settle into another state, or where the crystal is near an instability.", "A linear fit to the stresses all the same gives, in GPa, C₁₁ = 282, C₁₂ = 108, C₄₄ = 79.1 (atoms relaxed under strains of about 1%, averaged over magnetic domains). Hill's mean of those gives a bulk modulus of 166 GPa and a shear modulus of 82.3 GPa. These numbers may be far off, and don't count as results."], "on_the_method": {"caveats": ["D3's coefficients change steeply with this crystal's size, which may have given it a false cell, energy, modulus or magnetic order.", "Its ground state is ferrimagnetic by opposed spins, unequal in size or number, on sites that are all alike in the starting structure."]}}, "run_times": {"this_calculation": ["Our DFT code, PBE+D3 relaxation in a fixed cell for the elastic constants, 7 runs (80 atoms, 5×5×5 k-mesh, spin-polarised): from 18 min (7 steps) to 2.5 h (9 steps) on 16 vCPUs (AMD EPYC), summing to 11 h.", "Our DFT code, PBE+D3 relaxation in a fixed cell for the elastic constants, with its SCF unconverged, 2 runs (80 atoms, 5×5×5 k-mesh, spin-polarised): 38 to 58 min each on 16 vCPUs (AMD EPYC).", "Our DFT code, PBE+D3 single point for the elastic constants (80 atoms, 5×5×5 k-mesh, spin-polarised): 9.9 min on 16 vCPUs (AMD EPYC).", "Together these used 196 vCPU-hours."]}}